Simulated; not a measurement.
{"formula": "Hf2CoSb", "space_group": "P2_1/m", "property": "relaxed structure and formation energy", "method": {"name": "r²SCAN", "program": "dft", "known_error": "On magnetic metals in our tests, it missed measured formation enthalpies by 0.08 eV per atom and volumes by 2% on average. Its competing phases and elements may have used any of our builds. Put on one zero, their energies agreed within 0.13 meV per atom in nine of ten, but about one magnetic run in fifty ended in another state."}, "notes": ["A learned potential took the relaxation's first steps, and DFT finished it. No distortion of lower symmetry was looked for, except any that an order of spins or orbitals brings, so the crystal may be unstable against one.", "The values with spin–orbit coupling rest on a further run, with no atom moved and the spins started along c. All the others leave it out.", "The hull is built from a list of measured and predicted phases of these elements, in the same method. Most of those were relaxed by a learned potential and then loosely by DFT, which in a few left the potential's cell as it was.", "In our tests the cohesive energies of 22 transition metals missed by 0.4 eV per atom on average, and a compound carries its elements' errors in proportion.", "The states at the Fermi level are averaged over about 0.1 eV.", "A label such as Hf1 counts that element's sites, in the structure's order.", "Our list of phases has no other structure of this formula, so none was compared.", "r²SCAN puts the magnetic metals Cr, Fe and Co too low in energy beside many of their compounds, so one that has been made can seem unstable, most of all where that element is among its competing phases. In our tests, the formation energies of CoSb, Co₂P, Zr₂Co, HfCo₂, FeGe, FeSi and Cr₃Si lay about 0.1 to 0.2 eV per atom above measured ones, but those of Pt's alloys with Cr or Fe (CrPt₃, FePt, FePt₃ and Fe₃Pt) lay about as far below."], "caution": "Some of these results are doubtful; see the notes after them.", "structure": {"cell": {"a": 5.605, "b": 3.745, "c": 7.705, "beta": 107.06}, "sites": [["Hf", "2e", 0.1639, 0.25, 0.4023], ["Hf", "2e", 0.7621, 0.25, 0.9484], ["Co", "2e", 0.1133, 0.25, 0.7908], ["Sb", "2e", 0.6125, 0.25, 0.2896]], "relaxed_in": "r²SCAN", "before_relaxation": {"source": "a calculated one from the Alexandria database", "space_group": "P2_1/m", "cell": {"a": 5.663, "b": 3.734, "c": 7.724, "beta": 107.34}, "sites": [["Hf", "2e", 0.1622, 0.25, 0.3982], ["Hf", "2e", 0.7625, 0.25, 0.9493], ["Co", "2e", 0.1168, 0.25, 0.7956], ["Sb", "2e", 0.614, 0.25, 0.2917]]}}, "values": {"formation_energy_eV_per_atom": -0.482, "energy_above_hull_meV_per_atom": 102, "cohesive_energy_eV_per_atom": 5.48, "band_gap_eV": 0.0, "states_at_fermi_level_per_eV_per_atom": 0.5, "unenhanced_sommerfeld_coefficient_mJ_per_K2_per_mol_of_atoms": 1.19, "density_g_per_cm3": 11.55, "volume_Å3_per_atom": 19.33, "magnetic_order": "antiferromagnetic", "kind_of_order_is_decided_in_this_method": true, "net_moment_μB_per_formula_unit": 0.0, "formation_energy_with_spin_orbit_eV_per_atom": -0.484, "band_gap_with_spin_orbit_eV": 0.0, "states_at_fermi_level_with_spin_orbit_per_eV_per_atom": 0.5, "dimensions_of_bonding": 3, "is_polar": false, "nearest_neighbours_Å": {"Hf–Co": 2.6, "Co–Sb": 2.61}, "neighbours": {"Hf1": "3 Co (2 at 2.60 and 1 at 3.09 Å), 4 Sb (1 at 2.89, 1 at 2.95 and 2 at 2.99 Å) and 7 Hf at 3.28 to 3.75 Å", "Hf2": "3 Co (1 at 2.60 and 2 at 2.68 Å), 3 Sb (1 at 2.98 and 2 at 3.00 Å) and 9 Hf at 3.16 to 3.76 Å [1 more Co at 3.48 Å]", "Co": "6 Hf (3 at 2.60, 2 at 2.68 and 1 at 3.09 Å) and 2 Sb at 2.61 Å", "Sb": "2 Co at 2.61 Å (92° apart) and 7 Hf at 2.89 to 3.00 Å"}, "shortest_distances_of_other_pairs_Å": {"Co–Co": 3.75, "Sb–Sb": 3.75}, "lowest_mixture_of_other_formulas": [{"formula": "Hf6CoSb2", "space_group": "P-62m", "share_of_atoms": 0.45, "formation_energy_eV_per_atom": -0.511, "structure_is_from": "the Materials Project"}, {"formula": "HfCoSb", "space_group": "F-43m", "share_of_atoms": 0.45, "formation_energy_eV_per_atom": -0.693, "structure_is_from": "OQMD"}, {"formula": "HfCo", "space_group": "Pm-3m", "share_of_atoms": 0.1, "formation_energy_eV_per_atom": -0.412, "structure_is_from": "the Materials Project"}], "energy_above_that_mixture_meV_per_atom": 102}, "notes_on_the_results": {"notes": ["The formation energy is relative to hcp Hf, ferromagnetic fcc Co (lower in r²SCAN than its usual form) and rhombohedral Sb.", "The relaxed crystal is itself among the listed phases, one built by analogy.", "Only some starts reach its moments, and DFT often gives such a metal moments that the real one lacks, so this one's may not be real."]}, "run_times": {"relaxation_and_ground_state": ["The learned potential PET-OMat, first guess at the structure, which DFT may not use (8 atoms): 17 s on 4 vCPUs (Intel Xeon).", "r²SCAN single point, 5 runs (8 atoms): from 25 s (60 k-points, spin-polarised) to 36 s (288 k-points, light settings) on 4 vCPUs, summing to 2.7 min.", "r²SCAN single point, 16 runs: from 10 s (8 atoms, 280 k-points, spin-polarised, light settings) to 68 s (32 atoms, 72 k-points, spin-polarised, light settings) on 16 vCPUs, summing to 8.4 min.", "r²SCAN relaxation, 3 runs (5 steps): from 10 s (8 atoms, 240 k-points) to 1.7 min (16 atoms, 144 k-points, spin-polarised) on 16 vCPUs, summing to 2.0 min.", "r²SCAN single point with band energies (16 atoms, 300 k-points, bands at 384 k-points, spin-polarised): 5.2 min on 16 vCPUs (Intel Xeon).", "r²SCAN single point with density of states (16 atoms, 80 k-points, 640-point k-mesh for the density of states, spin-polarised): 46 s on 16 vCPUs (AMD EPYC).", "r²SCAN+SOC single point with density of states (16 atoms, 80 k-points, 640-point k-mesh for the density of states): 6.3 min on 16 vCPUs (AMD EPYC).", "Together these used 6.3 vCPU-hours."]}}